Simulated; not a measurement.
{"formula": "Cs5PtAs2", "space_group": "P6_3/mmc", "property": "electric field gradients and quadrupole couplings", "method": {"name": "r²SCAN+rVV10", "program": "dft", "known_error": "In our tests on 74 crystals, none a known magnet or with a U, 83 quadrupole couplings lay typically 10% from the measured ones, but small ones can be far off, and in four salts with nearly degenerate d orbitals Fe's Mössbauer splittings were mostly 1.6 to 3 times too large."}, "notes": ["The gradients are for atoms at rest. Vzz is the tensor's principal value of largest size. A coupling is the size of eQVzz/h, for the isotope's tabulated quadrupole moment Q (Stone, IAEA, INDC(NDS)-0833, 2021). A site's number counts its element's sites in the structure's order.", "Spin–orbit coupling is left out, which can move the gradients at and beside Pt. In our tests it moved some heavy elements' by next to nothing, and Bi's in Bi₂Se₃ by over half.", "The gradients are those of the magnetic state, whose order, uneven filling of the orbitals or slight distortion can give a site a gradient or an asymmetry that the structure's symmetry forbids. Where it makes a site's atoms differ, the largest is given. An NQR line leaves out the hyperfine field of that order, which would split it.", "The remaining notes are on the crystal's structure and ground state.", "r²SCAN+rVV10 can give a metal moments that are too large, or that the real one lacks, and can choose the wrong order."], "caution": "The crystal's structure or ground state is in some doubt; see the notes after the results.", "structure": {"cell": {"a": 6.118, "c": 19.976}, "sites": [["Cs", "2c", "1/3", "2/3", 0.25], ["Cs", "4e", 0, 0, 0.1551], ["Cs", "4f", "1/3", "2/3", 0.05], ["Pt", "2d", "1/3", "2/3", 0.75], ["As", "4f", "1/3", "2/3", 0.6289]], "relaxed_in": "r²SCAN+rVV10", "starting_structure": "a guess, made by putting other elements into another crystal's structure, and relaxing or resizing it with learned potentials"}, "values": {"sites": {"Cs1": {"Vzz_1e21_V_per_m2": 10.5, "asymmetry": 0.0, "isotope": "133Cs", "quadrupole_coupling_size_MHz": 0.873, "highest_NQR_line_MHz": 0.187}, "Cs2": {"Vzz_1e21_V_per_m2": 13.0, "asymmetry": 0.0, "isotope": "133Cs", "quadrupole_coupling_size_MHz": 1.08, "highest_NQR_line_MHz": 0.231}, "Cs3": {"Vzz_1e21_V_per_m2": -2.74, "asymmetry": 0.0, "isotope": "133Cs", "quadrupole_coupling_size_MHz": 0.227, "highest_NQR_line_MHz": 0.049}, "Pt": {"Vzz_1e21_V_per_m2": null}, "As": {"Vzz_1e21_V_per_m2": -5.24, "asymmetry": 0.0, "Vzz_axis": "along c (towards a neighbouring Pt)", "isotope": "75As", "quadrupole_coupling_size_MHz": 39.4, "highest_NQR_line_MHz": 19.7}}}, "ground_state": {"method": "r²SCAN+rVV10", "program": "dft", "energy_above_hull_meV_per_atom": 0, "magnetic_order": "ferromagnetic", "kind_of_order_is_decided_in_this_method": false}, "notes_on_the_results": {"notes": ["In 10²¹ V/m², Vzz comes out as −41.8 (asymmetry 0.00) at Pt. That isn't given as a value, since it's what is left of large parts that cancel, on which our codes have disagreed.", "By Löwdin's projections, As's p orbital along the axis of Vzz holds 1.30 electrons, and the two across it 1.26 each on average. These counts move charge from anions to cations, so they compare only between sites with like neighbours, and to about 0.03 electron. In our tests an imbalance of under 0.2 electron followed the gradient poorly.", "At Cs1, Cs2 and Cs3, a coarser mesh of k-points may change the gradient by up to a quarter, or by 0.04 × 10²¹ V/m² where it is small.", "The remaining notes are on the crystal's structure and ground state.", "The magnetic order is undecided, since the lowest states are too close to rank with confidence."]}, "run_times": {"this_property": ["r²SCAN+rVV10 single point with electric field gradients, 2 runs (16 atoms, spin-polarised): 69 s (192 k-points) and 2.5 min (484 k-points) on 16 vCPUs (Intel Xeon).", "r²SCAN+rVV10 single point (16 atoms, 256 k-points, spin-polarised): 2.0 min on 16 vCPUs (Intel Xeon).", "Together these used 92 vCPU-minutes."]}}